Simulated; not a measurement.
{"formula": "FeGeOTe", "space_group": "P2_12_12_1", "property": "band gap", "method": {"name": "HSE06, without phonons or spin–orbit coupling, but for the values that name the coupling", "program": "dft", "known_error": "In our tests on 44 magnetic insulators of 3d metals, HSE06 missed the measured gap, mostly an edge of absorption, by 0.7 eV on average, and was usually too wide."}, "notes": ["HSE06's band edges were sought on its k-mesh, at points where the ground state's bands lie at or near their edges, and where its own levels pointed to a narrower gap. So a place that symmetry doesn't fix is usually taken from those bands, and is only rough.", "HSE06 can hold up moments and open a false gap in a compound that is really a metal, as many with one d electron or a mixed valence are.", "That is with the moments along c, and is only an estimate, since a magnet's band edges may be other states in the two methods.", "Coordinates of k are in the reciprocal axes of the conventional cell.", "The remaining notes are on the crystal's structure and ground state.", "r²SCAN can choose the wrong magnetic order, or give one to a crystal that really has none."], "structure": {"cell": {"a": 5.89, "b": 6.709, "c": 8.374}, "sites": [["Fe", "4a", 0.0305, 0.1964, 0.0041], ["Ge", "4a", 0.0632, 0.6468, 1.026], ["O", "4a", 0.2375, 0.4178, 1.0142], ["Te", "4a", 0.255, 0.0178, 0.749]], "relaxed_in": "r²SCAN", "starting_structure": "a calculated one from the Open Quantum Materials Database"}, "values": {"band_gap_eV": 0.18, "gap_type": "indirect, but nearly direct", "valence_top_at": "near k = (0.12, 0, 0.05)", "conduction_bottom_at": "near k = (0.08, 0, 0.09)", "least_direct_gap_eV": 0.2, "least_direct_gap_at": "near k = (0.1, 0, 0.08)", "band_gap_with_spin_orbit_eV": 0.15}, "ground_state": {"method": "r²SCAN", "program": "dft", "energy_above_hull_meV_per_atom": 229, "band_gap_eV": 0.16, "band_gap_with_spin_orbit_eV": 0.13, "magnetic_order": "antiferromagnetic"}, "notes_on_the_results": {"notes": ["At their nearest, the two edges' k-points lie 0.05 Å⁻¹ apart.", "The gap with spin–orbit coupling is HSE06's, less the 0.03 eV that the coupling takes from the gap in r²SCAN on this structure.", "The coupling changes the ground state's gap by at most a third, and on average narrows its direct gaps by under a third of the least one, so the bands are taken not to be inverted by it."]}, "run_times": {"this_property": ["HSE06 single point with band energies, 6 runs (16 atoms, 24 k-points, spin-polarised): from 92 s (bands at 13 k-points) to 2.2 min (bands at 14 k-points) on 16 vCPUs (AMD EPYC), summing to 12 min.", "PBEsol+U single point, 2 runs (16 atoms, 8 k-points, spin-polarised): 11 s each on 4 vCPUs (AMD EPYC).", "PBEsol+U search for the lowest filling of the orbitals (16 atoms, 8 k-points, spin-polarised, light settings): 46 s on 4 vCPUs (AMD EPYC).", "Together these used 3.2 vCPU-hours."]}}